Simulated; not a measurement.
{"formula": "Hf3N4", "space_group": "C2/m", "property": "point defect", "of": {"defect": "Zr on Hf's site", "site": ["Hf", "4i", 0.2272, 0, 0.7262]}, "method": {"name": "r²SCAN supercell at one k-point, searched from several starting structures in PBEsol, corrected for its size, and set against HSE06's band edges", "program": "VASP 6.6.1, with our DFT code for the band edges and the permittivity, and pydefect 0.10.1 for the correction", "known_error": "Twenty-nine levels of Ti to Cu, nearly all in tetrahedral semiconductors, were 0.2 eV from measured ones on average, but both in gaps of over 3.5 eV were 0.8 too high; formation energies were 0.5 eV off for Schottky and Frenkel pairs, nearly all in halides, and a like calculation of neutral oxygen vacancies was 0.8 eV off; those tests had no 4d or 5d guest."}, "notes": ["Where Zr has a partly filled d or f shell, its levels are less sure, since r²SCAN misplaces such a shell.", "N₂ is taken as no richer than at 1000 K and 1 bar, and all else is at 0 K.", "An electron that might trap itself beside it wasn't sought. Only the nearest neighbours are listed, so longer bonds may be left out.", "The remaining notes are on the crystal's structure and ground state.", "The gap in r²SCAN is typically 20 to 30% too narrow, by our tests."], "caution": "Some of these results are doubtful; see the notes after them.", "structure": {"cell": {"a": 10.579, "b": 3.201, "c": 5.631, "beta": 105.48}, "sites": [["Hf", "2a", 0, 0, 0], ["Hf", "4i", 0.2272, 0, 0.7262], ["N", "4i", 0.1547, 0, 0.3401], ["N", "4i", 0.3799, 0, 0.1098]], "relaxed_in": "r²SCAN", "starting_structure": "a calculated one from the Open Quantum Materials Database"}, "values": {"host_band_gap_eV": 1.89, "stable_charges": [0], "transition_levels": [], "formation_energy_with_fermi_level_at_valence_band_top_eV": {"0": 0.2}, "formation_energy_with_fermi_level_in_mid_gap_eV": 0.2, "growth_for_these_energies": {"favours_the_defect": "most", "chemical_potentials_from_elements_at_0_K_eV": {"Zr": -2.88, "Hf": -3.0}, "in_equilibrium_with": ["N₂ gas at 1000 K and 1 bar", "solid ZrN from our own calculations"]}}, "ground_state": {"method": "r²SCAN", "program": "our DFT code", "energy_above_hull_meV_per_atom": 0, "magnetic_order": "none"}, "notes_on_the_results": {"notes": ["Charges from +2 to −2 were calculated, in a supercell of 63 atoms whose images lie 9.6 Å apart. There, at one mean-value k-point, away from Γ, VASP relaxed 17 defect structures with PBEsol, and then, with r²SCAN, the best at each charge that the defect held. A relaxation stops, often at its first step in the second functional, once it is predicted to gain under 4 meV more in the first or 8 meV in the second, and that gain is counted. One that runs out of steps may have up to 50 meV left. The size correction (after Kumagai and Oba) uses a static permittivity of 31 to 64 by axis. Of two sites it is on the one that is lowest at a charge of 0, by 0.02 eV in PBEsol. Its other charges were started only there, and on another site its levels may differ.", "Aligned by the mean electrostatic potential, HSE06's valence-band top lies 0.43 eV below r²SCAN's, and its conduction-band bottom 0.12 eV above r²SCAN's, whose gap is 1.33 eV with the supercell's settings. These values leave out spin–orbit coupling, which hardly changes the ground state's gap. Unless it is said below, a deep level stays put while those edges move, so its depth changes by that edge's shift.", "The defect is neutral at every Fermi level, with no level in the gap.", "At a charge of 0, it has 6 N at 2.11 to 2.35 Å, where Hf had 6 N at 2.10 to 2.33 Å.", "With the Fermi level at the valence-band top, the formation energy is 1.44 eV at a charge of +2. By these runs that charge is never stable, and in a larger cell the defect may not keep it."]}, "run_times": {"this_property": ["Our DFT code, r²SCAN single point (7 atoms, 108 k-points): 7 s on 4 vCPUs (Intel Xeon).", "Our DFT code, HSE06 single point with band energies (7 atoms, 196 k-points, bands at 4 k-points): 2.3 min on 16 vCPUs (Intel Xeon).", "Our DFT code, r²SCAN single point with band energies (7 atoms, 225 k-points, bands at 4 k-points): 10 s on 4 vCPUs (Intel Xeon).", "Our DFT code, r²SCAN DFPT Γ-point phonons, permittivity and Born charges with their ground state (7 atoms, 240 k-points, further k-points of its own for the field's response): 59 s on 16 vCPUs (AMD EPYC).", "pydefect, finite-size charge corrections, 15 runs: 2 to 5 s each on 4 vCPUs, summing to 47 s.", "Its runs, timed or not, include those on the perfect crystal, and any on an element, but not those behind its hull of competing phases."]}}